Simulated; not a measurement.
{"material": "amorphous SiO₂/largely crystalline HfO₂ with an oxide layer of 75% Lu and 25% Ho", "family": "dipole layers between amorphous silica and largely crystalline hafnia", "design": {"dopant": "Ho", "codopant": "Lu", "share": 75}, "added_cations_1e14_per_cm2": {"Ho": 1.81, "Lu": 5.44}, "method": "Learned potentials made this structure. NEP89 quenched the two films, and PET-MAD relaxed them, and then, with every mass set to 25 u, melted the middle of the stack at 5000 K, held it at 3200 K for 4.5 ps, cooled it to 1400 K in 9 ps and then to 100 K, and relaxed it. r²SCAN in our DFT code at 500 eV (PAW, Γ point, dipole correction) then relaxed it for up to 12 steps, towards 0.12 eV/Å. Atoms tagged 0 stayed where the potentials put them, and those tagged 2 moved as one body. The undoped stacks' and crystalline oxides' values were calculated beforehand in our DFT code, with the same PAW files. A threshold shift is the vacuum step of a blank, which is the same stack with a layer of HfO₂, less this stack's. The learned potential is poor for open 4f shells, so it melted Y in place of Ho, and only the DFT relaxation tells the two apart. There Ho is trivalent, with its 4f electrons held in the core, so their levels are left out of the gap.", "check_against_measurements": "This method missed its check: for six elements, differences between mean shifts were 0.32 V off, where 0.25 was allowed and predicting no change gives 0.44. That supports a large change's direction, and not its size. The other quantities are unchecked. No measured shift was compared for Ho. No measured shift was compared for Lu.", "limits": "There is no silicon channel, gate metal or fixed charge, and the layer was put at the interface by hand. The potentials have no explicit long-range electrostatics. PET-MAD's energies favour large dipoles more than r²SCAN's do, so it probably exaggerates differences between layers. The slab's free faces can set its gap. The melt's height is fixed by an assumed volume for each oxide, which the added thickness mostly repeats.", "note": "This is one small glass. Its step scatters from glass to glass by 0.6 to 1.2 V, depending on the layer, so only the mean of many is a prediction. A state's shares are as our DFT code divides it among the atoms, and another division would give other shares.", "caution": "Some of these results are doubtful; see the notes after them.", "zero_of_the_shifts": "The blank only adds HfO₂ to HfO₂, which should shift nothing, yet its vacuum step lies 0.26 ± 0.05 V from that of the stack with no layer, for an unknown cause. So the zero of these shifts is unsure by about that much, and those from the blank were mostly more negative than the measured ones. This layer's mean shift is negative from the blank and positive from the stack with no layer, so the calculation doesn't show which way it moves a threshold.", "threshold_shift_of_all_cells_V": {"mean": -0.136, "standard_error": 0.077, "cells": 128, "mean_from_the_stack_with_no_layer": 0.129}, "r2SCAN": {"vacuum_step_hafnia_less_silica_eV": -1.033, "slab_gap_eV": 4.187, "highest_filled_state_shares": {"Si": 0.0, "O": 0.95, "Hf": 0.03, "Ho": 0.0, "Lu": 0.01}, "lowest_empty_state_shares": {"Si": 0.06, "O": 0.53, "Hf": 0.05, "Ho": 0.02, "Lu": 0.34}, "threshold_shift_V": -0.386, "largest_force_left_eV_per_angstrom": 0.114, "dopants": {"Ho": {"effective_coordination_number": 5.98, "oxygen_bond_angstrom": 2.277, "share_of_its_oxygens_on_Si": 0.46, "share_of_its_oxygens_on_Hf": 0.69}, "Lu": {"effective_coordination_number": 5.16, "oxygen_bond_angstrom": 2.219, "share_of_its_oxygens_on_Si": 0.58, "share_of_its_oxygens_on_Hf": 0.42}}, "Si_O_Si_bridges": 40, "oxygens_on_one_Si": 16, "O_O_bonds": 0}, "structure_from_the_learned_potentials": {"cell_angstrom": [10.5, 10.5, 29.0], "elements": "Si O O Si Si Si Si O O Si Si O Si O O O O O O Si O O Si O O O O Si O Si O Si O O O O O O Si O O O Si O Si O Si Si O Si O Si Si O O Si O O O O O O O Si O Si O O O O O O O O O Hf Hf Hf O O O Hf O Hf O Hf O Hf Hf Hf O O O Hf O O Hf Hf O O Hf Hf O O O Hf O O Hf O O Hf O O O O O Hf Hf O O Hf O O Hf O O Hf Hf O O O O O O O O O O O Hf O O O O O Ho O Lu Lu O O O Lu O O O O Lu O Lu O Ho Lu", "tags": "00011000001101010111011001100101111101110100111110001101111001001010101012121222221222212211211211212121112211121121212211221222211121121121112211111111111111111111", "positions_angstrom": [[0.76, 0.581, 5.949], [4.452, 4.374, 8.115], [8.65, 3.185, 6.838], [1.404, 5.072, 12.7], [9.981, 5.21, 10.409], [4.683, 7.5, 6.648], [5.706, 1.906, 6.041], [0.191, 9.733, 6.655], [2.17, 0.05, 5.296], [8.631, 1.666, 6.249], [5.926, 8.454, 9.95], [4.414, 7.825, 10.484], [9.533, 9.768, 7.798], [6.895, 5.804, 16.271], [4.379, 6.017, 6.035], [0.378, 1.32, 16.162], [1.183, 1.844, 6.874], [2.554, 0.358, 15.3], [8.866, 4.835, 11.55], [0.172, 10.423, 12.434], [5.341, 3.475, 5.776], [5.702, 9.807, 9.093], [9.045, 4.605, 13.174], [3.704, 10.429, 7.551], [3.813, 7.754, 8.004], [4.927, 9.892, 13.066], [10.112, 6.846, 10.079], [9.352, 4.511, 7.442], [2.787, 3.875, 6.138], [8.008, 0.382, 13.683], [4.206, 8.718, 5.658], [8.34, 5.891, 15.528], [10.247, 9.54, 9.256], [9.091, 3.142, 13.81], [9.114, 0.447, 12.521], [7.429, 9.27, 13.815], [7.197, 1.58, 5.498], [6.634, 8.728, 11.396], [3.268, 4.319, 9.269], [10.488, 5.408, 13.519], [8.646, 0.603, 7.491], [3.644, 3.869, 10.724], [1.56, 3.396, 7.085], [2.054, 3.38, 8.631], [3.194, 7.387, 9.424], [8.472, 0.522, 15.222], [0.304, 8.344, 10.215], [5.159, 0.876, 13.923], [1.925, 8.232, 9.971], [7.62, 7.162, 7.797], [9.89, 1.242, 5.255], [4.726, 0.668, 8.581], [6.166, 8.75, 12.93], [6.68, 1.252, 13.404], [8.622, 8.436, 7.794], [0.994, 10.48, 15.45], [6.869, 7.268, 9.283], [4.049, 1.208, 9.908], [2.08, 6.558, 12.965], [9.582, 4.357, 9.038], [0.354, 4.46, 6.806], [0.479, 9.966, 13.984], [4.675, 0.869, 5.321], [4.265, 4.461, 6.49], [0.16, 8.922, 11.725], [3.661, 10.243, 5.926], [2.733, 5.869, 9.384], [8.454, 5.859, 7.213], [0.888, 4.785, 11.157], [5.608, 1.663, 7.658], [7.947, 5.485, 13.978], [6.298, 7.531, 6.91], [2.138, 3.12, 17.648], [6.56, 1.572, 23.742], [7.619, 5.088, 19.193], [5.122, 1.571, 22.216], [6.155, 1.468, 18.448], [10.377, 5.066, 22.212], [6.234, 10.32, 21.93], [9.004, 5.065, 23.68], [3.708, 6.826, 21.737], [10.372, 1.57, 22.213], [9.996, 3.065, 18.025], [5.119, 8.572, 22.222], [3.706, 10.324, 21.734], [7.707, 10.319, 23.314], [8.966, 3.311, 21.729], [3.622, 6.873, 19.495], [7.71, 6.819, 23.315], [7.71, 3.316, 23.312], [10.212, 10.302, 18.261], [4.852, 3.075, 18.22], [3.748, 8.576, 23.694], [3.757, 9.705, 16.4], [7.42, 10.309, 17.98], [8.96, 6.821, 21.73], [3.478, 10.361, 19.698], [8.76, 10.298, 19.67], [1.308, 8.571, 23.741], [10.034, 5.029, 20.008], [2.457, 6.821, 23.319], [8.752, 3.384, 19.6], [6.243, 3.319, 21.921], [10.147, 1.592, 20.083], [7.992, 7.678, 17.845], [3.402, 3.46, 19.558], [0.993, 3.318, 21.921], [6.565, 5.067, 23.742], [0.902, 1.543, 18.354], [4.86, 10.287, 18.141], [3.099, 7.875, 17.6], [2.459, 3.319, 23.316], [7.608, 1.621, 19.812], [2.328, 8.584, 19.907], [0.986, 6.821, 21.928], [4.861, 8.574, 20.076], [0.984, 10.322, 21.928], [8.92, 6.898, 19.507], [2.455, 10.322, 23.318], [9.0, 8.571, 23.685], [9.383, 4.857, 16.215], [6.227, 8.547, 18.515], [3.75, 1.571, 23.691], [3.715, 3.317, 21.733], [6.035, 4.737, 17.889], [6.235, 6.822, 21.931], [1.313, 5.068, 23.742], [10.371, 8.572, 22.214], [5.126, 5.068, 22.218], [0.054, 6.934, 18.129], [4.546, 4.669, 16.2], [10.127, 8.57, 20.058], [8.956, 10.322, 21.728], [2.387, 5.243, 19.253], [4.931, 1.41, 20.113], [6.56, 8.57, 23.745], [2.359, 1.643, 19.82], [5.823, 8.609, 16.37], [1.307, 1.574, 23.743], [7.578, 8.606, 20.053], [1.022, 8.678, 18.355], [2.31, 10.428, 17.93], [3.754, 5.07, 23.687], [9.0, 1.566, 23.687], [5.283, 6.687, 18.191], [0.772, 9.022, 16.225], [4.757, 6.758, 15.775], [4.813, 5.003, 20.011], [2.875, 3.635, 15.528], [3.407, 8.157, 12.833], [1.282, 0.888, 11.858], [1.742, 5.436, 15.946], [9.131, 7.329, 15.363], [3.066, 2.088, 11.592], [4.114, 1.947, 13.427], [7.289, 2.974, 17.521], [5.362, 7.44, 13.434], [3.176, 8.198, 14.918], [7.996, 9.033, 16.11], [5.123, 0.533, 15.5], [0.872, 7.099, 15.011], [2.216, 3.882, 13.387], [9.012, 2.639, 15.951], [0.723, 4.927, 17.817]]}, "structure_after_r2SCAN": {"cell_angstrom": [10.5, 10.5, 29.0], "elements": "Si O O Si Si Si Si O O Si Si O Si O O O O O O Si O O Si O O O O Si O Si O Si O O O O O O Si O O O Si O Si O Si Si O Si O Si Si O O Si O O O O O O O Si O Si O O O O O O O O O Hf Hf Hf O O O Hf O Hf O Hf O Hf Hf Hf O O O Hf O O Hf Hf O O Hf Hf O O O Hf O O Hf O O Hf O O O O O Hf Hf O O Hf O O Hf O O Hf Hf O O O O O O O O O O O Hf O O O O O Ho O Lu Lu O O O Lu O O O O Lu O Lu O Ho Lu", "tags": "00011000001101010111011001100101111101110100111110001101111001001010101012121222221222212211211211212121112211121121212211221222211121121121112211111111111111111111", "positions_angstrom": [[0.76, 0.581, 5.949], [4.452, 4.374, 8.115], [8.65, 3.185, 6.838], [1.502, 5.033, 12.519], [10.032, 5.232, 10.332], [4.683, 7.5, 6.648], [5.706, 1.906, 6.041], [0.191, 9.733, 6.655], [2.17, 0.05, 5.296], [8.631, 1.666, 6.249], [5.947, 8.478, 9.888], [4.457, 7.822, 10.448], [9.533, 9.768, 7.798], [7.029, 5.81, 16.043], [4.379, 6.017, 6.035], [0.596, 1.299, 15.9], [1.183, 1.844, 6.874], [2.729, 0.23, 14.953], [8.909, 4.88, 11.441], [0.198, 10.43, 12.249], [5.341, 3.475, 5.776], [5.702, 9.8, 9.008], [9.166, 4.577, 13.023], [3.704, 10.429, 7.551], [3.813, 7.754, 8.004], [4.989, 9.976, 13.059], [10.173, 6.851, 9.967], [9.352, 4.511, 7.442], [2.787, 3.875, 6.138], [8.104, 0.468, 13.471], [4.206, 8.718, 5.658], [8.486, 5.884, 15.339], [10.284, 9.551, 9.226], [9.298, 3.096, 13.596], [9.156, 0.499, 12.254], [7.532, 9.352, 13.63], [7.197, 1.58, 5.498], [6.656, 8.876, 11.286], [3.271, 4.322, 9.254], [10.61, 5.396, 13.351], [8.646, 0.603, 7.491], [3.712, 3.886, 10.692], [1.56, 3.396, 7.085], [2.054, 3.38, 8.631], [3.22, 7.374, 9.415], [8.606, 0.587, 14.996], [0.344, 8.336, 10.152], [5.283, 0.967, 13.87], [1.977, 8.248, 9.971], [7.62, 7.162, 7.797], [9.89, 1.242, 5.255], [4.726, 0.668, 8.581], [6.222, 8.832, 12.826], [6.761, 1.334, 13.248], [8.622, 8.436, 7.794], [1.158, 10.439, 15.196], [6.879, 7.264, 9.277], [4.083, 1.19, 9.925], [2.229, 6.486, 12.752], [9.582, 4.357, 9.038], [0.354, 4.46, 6.806], [0.464, 10.032, 13.8], [4.675, 0.869, 5.321], [4.265, 4.461, 6.49], [0.169, 8.887, 11.655], [3.661, 10.243, 5.926], [2.737, 5.87, 9.371], [8.454, 5.859, 7.213], [0.944, 4.751, 11.004], [5.608, 1.663, 7.658], [8.053, 5.403, 13.828], [6.298, 7.531, 6.91], [2.347, 3.033, 17.363], [6.737, 1.494, 23.389], [7.794, 5.037, 18.884], [5.299, 1.493, 21.863], [6.313, 1.39, 18.06], [10.554, 4.988, 21.859], [6.411, 10.242, 21.576], [9.182, 4.987, 23.327], [3.885, 6.748, 21.384], [10.549, 1.492, 21.86], [10.195, 2.998, 17.724], [5.296, 8.494, 21.869], [3.883, 10.246, 21.381], [7.884, 10.241, 22.961], [9.143, 3.232, 21.376], [3.778, 6.802, 19.175], [7.887, 6.74, 22.961], [7.887, 3.237, 22.959], [10.372, 10.245, 17.935], [5.026, 2.989, 17.854], [3.925, 8.498, 23.341], [3.921, 9.621, 16.129], [7.584, 10.222, 17.655], [9.137, 6.742, 21.377], [3.652, 10.286, 19.375], [8.913, 10.235, 19.331], [1.485, 8.493, 23.388], [10.218, 4.954, 19.653], [2.634, 6.742, 22.966], [8.902, 3.318, 19.257], [6.42, 3.241, 21.568], [10.302, 1.516, 19.749], [8.179, 7.608, 17.522], [3.601, 3.358, 19.22], [1.17, 3.24, 21.568], [6.742, 4.988, 23.389], [1.08, 1.474, 18.06], [5.033, 10.175, 17.857], [3.278, 7.818, 17.294], [2.636, 3.24, 22.962], [7.761, 1.553, 19.448], [2.495, 8.517, 19.593], [1.163, 6.742, 21.575], [5.033, 8.486, 19.753], [1.161, 10.243, 21.575], [9.099, 6.818, 19.154], [2.632, 10.244, 22.965], [9.177, 8.492, 23.332], [9.542, 4.857, 16.018], [6.396, 8.456, 18.203], [3.927, 1.493, 23.337], [3.892, 3.239, 21.38], [6.196, 4.676, 17.584], [6.412, 6.743, 21.578], [1.49, 4.99, 23.388], [10.548, 8.493, 21.861], [5.303, 4.99, 21.864], [0.27, 6.872, 17.767], [4.747, 4.614, 15.901], [10.297, 8.498, 19.709], [9.133, 10.243, 21.374], [2.581, 5.159, 18.956], [5.097, 1.362, 19.75], [6.737, 8.492, 23.391], [2.526, 1.559, 19.52], [5.955, 8.571, 16.044], [1.484, 1.496, 23.39], [7.746, 8.529, 19.729], [1.178, 8.621, 18.058], [2.487, 10.362, 17.603], [3.931, 4.991, 23.333], [9.177, 1.487, 23.334], [5.426, 6.628, 17.872], [0.926, 8.984, 15.951], [4.878, 6.71, 15.528], [5.012, 4.906, 19.655], [3.116, 3.507, 15.257], [3.466, 8.161, 12.63], [1.354, 0.837, 11.674], [1.964, 5.33, 15.683], [9.27, 7.308, 15.088], [3.09, 2.13, 11.599], [4.221, 2.076, 13.455], [7.495, 2.935, 17.218], [5.453, 7.49, 13.265], [3.244, 8.096, 14.697], [8.177, 9.032, 15.822], [5.3, 0.661, 15.456], [1.038, 6.999, 14.838], [2.257, 3.78, 13.158], [9.217, 2.623, 15.71], [0.922, 4.843, 17.536]]}, "notes_on_the_results": {"known_limit": "Where our DFT code holds a lanthanide's 4f shell in the core, it uses pslibrary's PAW files with an added f projector. That projector was set by agreement with VASP, so a repeat in VASP isn't wholly independent. "}, "run_times": ["melt and quench of 2 cells with the learned potential PET-MAD, 64 runs (164 atoms): 2,231 to 6,120 s each on 4 vCPUs (AMD EPYC, Intel Xeon).", "r²SCAN relaxation in our DFT code, 128 runs (164 atoms): 119 to 1,340 s each on 16 vCPUs (AMD EPYC, Intel Xeon).", "HSE06 single point in our DFT code, 4 runs (164 atoms): 562 to 1,025 s each on 16 vCPUs (AMD EPYC, Intel Xeon)."]}